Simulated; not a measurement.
{"formula": "TlBr", "space_group": "Pm-3m", "property": "the band gap in LAK, TASK, mTASK or HLE17, semilocal stand-ins for a hybrid", "method": {"name": "a meta-GGA made for gaps, starting from the crystal as relaxed in r²SCAN+rVV10", "program": "VASP 6.6.1", "settings": {"functional": "TASK"}, "run_in": "TASK", "in_general": "Each meta-GGA is self-consistent on the ground state's structure and magnetic order, without spin–orbit coupling. In our tests against measured gaps, mean errors for s–p semiconductors and wide-gap insulators were: TASK +0.1 and −0.5 eV, mTASK +0.4 and +0.5, LAK −0.2 and −2.4, HLE17 −0.3 and −1.7, and r²SCAN −0.6 and −2.5. All were low for oxides with empty d shells, and TASK averaged −0.7 in oxides and fluorides. VASP gives the levels, and our own scripts find the band edges. Any check in GPAW calls Libxc through a wrapper of our own for LAK and HLE17, and makes some of its PAW files afresh.", "caveats": ["With Tl, Pb or Bi, TASK's gaps lay 0.9 eV over the measured ones on average in our 15 tests, partly for want of spin–orbit coupling."]}, "notes": ["With Tl, Pb or Bi, TASK's gaps lay 0.9 eV over the measured ones on average in our 15 tests, partly for want of spin–orbit coupling."], "values": {"band_gap_in_TASK_in_eV": 3.5, "excess_of_the_least_direct_gap_over_the_band_gap_in_TASK_in_eV": 0}, "structure": {"cell": {"a": 3.946}, "sites": [["Tl", "1a", 0, 0, 0], ["Br", "1b", 0.5, 0.5, 0.5]], "relaxed_in": "r²SCAN+rVV10", "starting_structure": "a measured one from the Crystallography Open Database"}, "notes_on_the_results": {"notes": ["Band gap in TASK, by VASP, on the structure that r²SCAN+rVV10 gave: 3.50 eV, direct, at X.", "Band gap in r²SCAN+rVV10 itself, by our DFT code in the ground state: 2.18 eV, direct, at X."]}, "run_times": {"this_calculation": ["VASP, TASK ground state and band-edge search (2 atoms, 128 k-points): 39 s on 16 vCPUs (AMD EPYC)."]}}